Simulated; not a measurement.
{"formula": "Mg3Ga6Al", "space_group": "Immm", "property": "optical response and colour of a metal", "method": {"name": "r²SCAN", "program": "dft", "known_error": "In our tests on 21 metals, its reflectance near 633 nm missed the measured one by 4 percentage points in the median, but by 19 to 28 in copper, TiN and AuAl₂, and in an earlier test by 38 in VN."}, "notes": ["The spectrum is that of independent particles, without local fields or spin–orbit coupling. The free electrons' damping isn't calculated, but taken as 0.1 eV. The transitions between bands are smeared by 0.1 eV, and their lifetimes, which would smooth peaks and dips, are left out.", "A reflectance is a flat surface's at normal incidence, and the colour is that of its mirror reflection in daylight. They and ε are means over polarisations. The film is free-standing and has that mean ε, and the sunlight is AM1.5G. The sphere is far smaller than the wavelength, and a value for a range is a mean over photon energy. The dip is the lowest clear local minimum from 390 to 750 nm, and its place is only rough.", "The lowest plasmon is taken as the first energy at which ε₁ rises through zero with an ε₂ under 2, or under 5 if that zero is sharp. The strongest peak of energy loss can lie far higher. Over 8 eV ε₁ often grazes zero, so the plasmon can be many eV wide, and another zero could have counted. Its energy hasn't been tested against measurement."], "values": {"unscreened_plasma_energy_of_free_electrons_eV": 6.66, "least_unscreened_plasma_energy_over_polarisations_eV": 5.36, "polarisation_of_plasmon_and_onset": "along b", "lowest_plasmon_eV": 13.6, "interband_onset_eV": null, "reflectance_percent": {"450 nm": 81, "550 nm": 77, "633 nm": 77, "650 nm": 77}, "permittivity_at_633_nm": {"ε1": -26, "ε2": 35}, "dip_in_reflectance": {"wavelength_nm": 570, "reflectance_percent": 76}, "interband_ε2": {"0.5 eV": 124, "0.75 eV": 115, "1 eV": 85, "1.25 eV": 55, "1.5 eV": 50, "2 eV": 34, "3 eV": 13, "5 eV": 2.3}, "plasmonic_quality_−ε1/ε2_at_633_nm": 0.75, "colour_CIELAB": {"L*": 91, "a*": 0, "b*": -2, "C*": 2}, "sunlight_absorbed_by_an_opaque_piece_percent": 21, "daylight_through_a_10_nm_film_percent": 9, "width_of_hyperbolic_range_eV": 0.0, "absorption_of_a_small_sphere_in_water_um2_per_um3": {"400 to 700 nm": 5.8, "700 to 1350 nm": 1.9}, "mean_interband_ε2_from_800_to_2500_nm": 84}, "structure": {"cell": {"a": 3.079, "b": 5.594, "c": 21.463}, "sites": [["Mg", "2a", 0, 0, 0], ["Mg", "4j", 0.5, 0, 0.2948], ["Ga", "4i", 0, 0, 0.1839], ["Ga", "8l", 0, 0.2471, 0.3958], ["Al", "2c", 0.5, 0.5, 0]], "relaxed_in": "r²SCAN", "starting_structure": "a calculated one from the Alexandria database"}, "ground_state": {"method": "r²SCAN", "program": "dft", "energy_above_hull_meV_per_atom": 100, "magnetic_order": "none"}, "notes_on_the_results": {"notes": ["The free electrons' plasma energy is 6.66 eV (6.9 along a, 7.5 along b and 5.4 along c). The plasmon is given for light polarised along b, where the crystal conducts best. With the transitions between bands, the lowest plasmon lies at 13.60 eV, where that polarisation's ε₁ rises through zero and ε₂, with the free electrons' part, is 0.07.", "For light polarised along b, the ε₂ of the transitions between bands is already over 1 at 0.3 eV, the lowest energy that is looked at, so no onset is given. A clear window, in which it stays under 1 just above the plasmon, is looked for only where the plasmon lies under 5 eV.", "At 633 nm, depending on the polarisation, it reflects 78% along a, 81% along b and 71% along c, a contrast of 9 points by the unrounded values.", "The absorption of a small sphere of it in water has no strong, clear peak between 0.5 and 5 eV, but rises to 47 μm² per μm³ by 5 eV. The sphere's plasmon needs ε₁ near −3.5 and a small ε₂."]}, "run_times": {"this_property": ["r²SCAN single point with independent-particle optics (10 atoms, 392 k-points, 196-point k-mesh for the optics, 113 bands, k·p interpolation between the k-points): 1.7 min on 4 vCPUs (AMD EPYC)."]}}